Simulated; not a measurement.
{"case": "Cl as an interstitial at the interface of AlAs on GaAs(001)", "method": "The results below are calculated by density functional theory, and not measured. Each follows the name of its functional. The learned potential PET-MAD relaxed 116 starting structures. From its lowest, the roomiest holes, forms found in other regions and displacements of the best, r²SCAN in our DFT code (PAW, 500 eV, Gaussian smearing of 0.1 eV) relaxed 37 to 0.02 eV/Å on a shifted 3×3 k-mesh, and gave the listed sites' values on 7×7. The cell keeps the clean superlattice's size. HSE06, also in our DFT code, ran on the whole cell at r²SCAN's structures. Its value is its difference from r²SCAN on 2×2, added to r²SCAN's. Taking that on 2×2 with another shift instead moves the energies and shifts that are given by up to 0.07 eV. Band edges are the bulk crystal's in the same functional, placed in the cell by the potential at its atoms. A site has spin only where a moment is given, but HSE06 also allows it on the others that have no wide gap. Nothing has spin–orbit coupling.", "check_against_measurements": "Eight partition energies, of B, P and As between Si or Ge and SiGe and of Be and Zn at junctions on GaAs and InP, were compared with values worked out from measured concentrations, after scaling to the measured alloy where that differed. r²SCAN had the preferred side right in all eight and missed them by 0.05 eV (root mean square), and HSE06 by 0.07 eV, against 0.12 eV for guessing no preference. Arsenic was tested only against Ge, and the values on Si are means over two ordered alloys, of which that with 25% Ge gave P no preference. No measurement tested the segregation energies to the interface itself, the shifts, the offsets, any interstitial, any other dopant or host, or any other sort of junction.", "numerical_checks": "In 13 cases at such junctions, r²SCAN single points in VASP came within 0.02 eV of our DFT code's for one segregation energy each and any shift, and a finer k-mesh moved those by up to 0.02 eV. A longer search found no lower site for that energy. In eight more, with Li, Na, Cu, Br, Tl, Pb, Sc and Cd, r²SCAN in VASP came within 0.03 eV.", "limits": "This is one ordered interface at 0 K, with one dopant atom in each cell. It has no steps, dislocations, vacancies, clusters or second phases, which can dominate a real sample, and nothing tests whether so much of the dopant would dissolve.", "interface": "Calculated figures here are r²SCAN's, unless another method is named. The cell is a coherent (001) superlattice of 28 Å of GaAs and 28 Å of AlAs, in the zinc-blende structure, at r²SCAN's lattice constant of GaAs (a = 5.667 Å). The AlAs is compressed by 0.2% in the plane. The two crystals share a plane of As at each interface, which is counted with the crystal below it. The atoms and the period were relaxed in r²SCAN from the ideal lattice's sites. No intermixed or stepped interface was tried, and there are no dislocations.", "definitions": "The segregation energy is that of the cell with Cl on the lowest site found at the interface, less that with it on the lowest found in one side's interior, both as an interstitial. It is negative where the dopant prefers the interface, which reaches from about 3.6 Å under the boundary to 3.6 Å over it. The boundary is the height at which GaAs, below, meets AlAs. The energies in sites count from that lowest site at the interface. Every cell is neutral and has one dopant, so in an interior too the dopants form a sheet. Its carriers can pass to the other side, 1 to 2 nm away, so that reference isn't a bulk crystal's at a set Fermi level. The shift is the rise that the dopant gives to the bands of AlAs against those of GaAs, from the electrostatic potential at each side's deep atoms, followed along its slope to the boundary. Only one of the cell's two interfaces is doped. An offset is the edge of AlAs less that of GaAs. It wasn't tried in place of Ga, As or Al, where it may lie lower.", "warnings": ["There is no value at a lower density, so how far the results are from a lone dopant's is untested.", "Some of these results are doubtful; see the notes after them."], "dopant_density_in_1e14_per_cm2": 1.56, "segregation_energy_eV": {"from the interior of GaAs": {"r2SCAN": null, "HSE06": null}, "from the interior of AlAs": {"r2SCAN": -0.02, "HSE06": null}}, "band_offset_shift_eV": {"r2SCAN": 0.08, "HSE06": 0.07}, "lowest_site_at_the_interface": {"relaxed_in": "r2SCAN", "place": "the interface", "sort": "as an interstitial", "height_over_the_boundary_A": 1.6, "neighbours": "2 Al at 2.14 to 2.53 Å", "largest_move_of_another_atom_A": 1.1, "moment_muB": {"r2SCAN": 1.0}}, "partition_energy_eV": {"inside AlAs less inside GaAs": {"r2SCAN": null, "HSE06": null}}, "band_offsets_eV": {"r2SCAN": {"clean": {"valence": -0.5, "conduction": 0.34}, "doped": {"valence": -0.42, "conduction": 0.42}}, "HSE06": {"clean": {"valence": -0.5, "conduction": 0.22}, "doped": {"valence": -0.43, "conduction": 0.29}}}, "sites": [{"relaxed_in": "r2SCAN", "place": "the interior of GaAs", "sort": "as an interstitial", "height_over_the_boundary_A": -15.7, "neighbours": "1 Ga at 2.20 Å", "largest_move_of_another_atom_A": 1.0, "moment_muB": {"r2SCAN": 1.0}, "counts_as_the_interface": false, "energy_eV": {"r2SCAN": 0.35, "HSE06": 0.4}}, {"relaxed_in": "r2SCAN", "place": "the interface", "sort": "as an interstitial", "height_over_the_boundary_A": 0.2, "neighbours": "2 Al at 2.33 Å and 2 Ga at 2.67 Å", "counts_as_the_interface": true, "energy_eV": {"r2SCAN": 0.46}, "band_offset_shift_eV": {"r2SCAN": null}}, {"relaxed_in": "r2SCAN", "place": "the interface", "sort": "as an interstitial", "height_over_the_boundary_A": 1.2, "neighbours": "2 Al at 2.14 to 2.52 Å", "largest_move_of_another_atom_A": 1.0, "moment_muB": {"r2SCAN": 1.0}, "counts_as_the_interface": true, "energy_eV": {"r2SCAN": 0.01, "HSE06": 0.03}, "band_offset_shift_eV": {"r2SCAN": -0.02, "HSE06": -0.02}}, {"relaxed_in": "r2SCAN", "place": "the interface", "sort": "as an interstitial", "height_over_the_boundary_A": 1.6, "neighbours": "2 Al at 2.14 to 2.53 Å", "largest_move_of_another_atom_A": 1.1, "moment_muB": {"r2SCAN": 1.0}, "counts_as_the_interface": true, "energy_eV": {"r2SCAN": 0.0, "HSE06": 0.0}, "band_offset_shift_eV": {"r2SCAN": 0.08, "HSE06": 0.07}}, {"relaxed_in": "r2SCAN", "place": "the interface", "sort": "as an interstitial", "height_over_the_boundary_A": 2.8, "neighbours": "4 Al at 2.45 to 2.46 Å", "counts_as_the_interface": true, "energy_eV": {"r2SCAN": 0.23}, "band_offset_shift_eV": {"r2SCAN": null}}, {"relaxed_in": "r2SCAN", "place": "the interior of AlAs", "sort": "as an interstitial", "height_over_the_boundary_A": 12.5, "neighbours": "2 Al at 2.15 to 2.53 Å", "largest_move_of_another_atom_A": 1.0, "moment_muB": {"r2SCAN": 1.0}, "counts_as_the_interface": false, "energy_eV": {"r2SCAN": 0.02, "HSE06": null}}, {"relaxed_in": "r2SCAN", "place": "the interior of AlAs", "sort": "as an interstitial", "height_over_the_boundary_A": 13.1, "neighbours": "2 Al at 2.15 to 2.53 Å", "largest_move_of_another_atom_A": 1.0, "moment_muB": {"r2SCAN": 1.0}, "counts_as_the_interface": false, "energy_eV": {"r2SCAN": 0.02}}], "change_in_an_electrons_potential_energy": {"about": "In r²SCAN, with the dopant on that lowest site: the median over the other atoms in slices of 4 Å, against the deep atoms of GaAs.", "height_over_the_boundary_A": [-25, -22, -18, -14, -10, -6, -2, 1, 6, 10, 14, 18, 22, 26, 28], "eV": [0.01, 0.01, 0.0, 0.0, 0.0, -0.01, -0.04, -0.05, 0.04, 0.04, 0.04, 0.03, 0.03, 0.02, 0.02]}, "why_null": ["For r²SCAN's segregation energy from GaAs, HSE06's segregation energy from GaAs, r²SCAN's partition energy and HSE06's partition energy: the low forms of this sort in the interior of GaAs all bond across the cell, and the site that is left lies so far above them that it may not be a lone dopant's lowest.", "For HSE06's segregation energy from AlAs: HSE06's two k-meshes disagree, giving −0.02 and −0.19 eV.", "For a shift in sites: the doped cell has a partly filled band or bent bands, so that the shift depends on where it's read.", "For an energy in sites: HSE06's two k-meshes disagree, giving +0.02 and +0.19 eV."], "structures": {"about": "Cartesian positions in Å, both relaxed in r²SCAN. The doped one has the lowest site at the interface, and began from PET-MAD's relaxed structure. Atoms count from 1.", "cell": [[8.0147, 0.0, 0.0], [0.0, 8.0147, 0.0], [0.0, 0.0, 56.7718]], "boundary_z": 27.62, "clean": ["Ga -0.001 -0.002 0.704", "Ga -0.001 4.006 0.704", "Ga 4.006 -0.002 0.704", "Ga 4.007 4.006 0.704", "As 2.003 -0.002 2.121", "As 2.003 4.005 2.121", "As 6.010 -0.002 2.120", "As 6.010 4.005 2.121", "Ga 2.002 2.001 3.537", "Ga 2.002 6.009 3.536", "Ga 6.009 2.002 3.537", "Ga 6.010 6.009 3.536", "As -0.002 2.002 4.952", "As -0.002 6.009 4.953", "As 4.005 2.003 4.953", "As 4.006 6.010 4.952", "Ga -0.002 -0.002 6.369", "Ga -0.003 4.005 6.369", "Ga 4.004 -0.001 6.369", "Ga 4.004 4.007 6.369", "As 2.001 0.000 7.786", "As 2.001 4.007 7.786", "As 6.008 0.000 7.785", "As 6.008 4.008 7.785", "Ga 1.999 2.004 9.203", "Ga 2.000 6.011 9.202", "Ga 6.006 2.004 9.202", "Ga 6.007 6.011 9.202", "As -0.005 2.006 10.618", "As -0.004 6.013 10.618", "As 4.003 2.006 10.619", "As 4.004 6.014 10.618", "Ga -0.006 0.002 12.034", "Ga -0.006 4.010 12.035", "Ga 4.001 0.003 12.035", "Ga 4.001 4.011 12.035", "As 1.997 0.006 13.452", "As 1.998 4.013 13.452", "As 6.005 0.006 13.451", "As 6.005 4.013 13.451", "Ga 1.996 2.009 14.869", "Ga 1.997 6.017 14.868", "Ga 6.003 2.010 14.867", "Ga 6.005 6.017 14.868", "As -0.009 2.012 16.284", "As -0.007 6.018 16.284", "As 4.000 2.010 16.284", "As 4.001 6.019 16.284", "Ga -0.007 0.007 17.700", "Ga -0.007 4.015 17.701", "Ga 4.000 0.007 17.702", "Ga 4.000 4.014 17.700", "As 1.996 0.008 19.118", "As 1.997 4.015 19.118", "As 6.005 0.008 19.117", "As 6.003 4.016 19.117", "Ga 1.999 2.011 20.534", "Ga 1.999 6.019 20.534", "Ga 6.005 2.012 20.533", "Ga 6.006 6.020 20.534", "As -0.005 2.010 21.950", "As -0.005 6.018 21.950", "As 4.003 2.010 21.950", "As 4.003 6.017 21.951", "Ga -0.002 0.006 23.367", "Ga -0.002 4.014 23.366", "Ga 4.005 0.006 23.367", "Ga 4.005 4.013 23.367", "As 2.002 0.004 24.782", "As 2.001 4.011 24.782", "As 6.009 0.003 24.782", "As 6.009 4.012 24.782", "Ga 2.006 2.007 26.199", "Ga 2.006 6.014 26.198", "Ga 6.014 2.007 26.198", "Ga 6.013 6.014 26.199", "As 0.002 2.005 27.621", "As 0.003 6.012 27.620", "As 4.010 2.005 27.621", "As 4.009 6.013 27.621", "Al 0.005 0.001 29.037", "Al 0.005 4.009 29.037", "Al 4.012 0.001 29.038", "Al 4.012 4.008 29.037", "As 2.008 -0.002 30.459", "As 2.008 4.005 30.459", "As 6.016 -0.002 30.459", "As 6.016 4.006 30.459", "Al 2.010 2.001 31.881", "Al 2.010 6.008 31.881", "Al 6.017 2.002 31.881", "Al 6.017 6.009 31.881", "As 0.006 2.000 33.304", "As 0.006 6.007 33.303", "As 4.014 1.999 33.304", "As 4.014 6.007 33.304", "Al 0.007 -0.004 34.725", "Al 0.006 4.004 34.726", "Al 4.014 -0.004 34.726", "Al 4.013 4.003 34.726", "As 2.010 -0.005 36.148", "As 2.010 4.002 36.148", "As 6.018 -0.005 36.148", "As 6.017 4.002 36.148", "Al 2.009 1.999 37.570", "Al 2.009 6.006 37.570", "Al 6.017 1.998 37.570", "Al 6.016 6.006 37.570", "As 0.005 1.999 38.992", "As 0.005 6.006 38.992", "As 4.013 1.999 38.992", "As 4.012 6.006 38.992", "Al 0.003 -0.005 40.415", "Al 0.003 4.003 40.414", "Al 4.011 -0.005 40.414", "Al 4.011 4.002 40.414", "As 2.007 -0.004 41.837", "As 2.007 4.003 41.836", "As 6.014 -0.004 41.837", "As 6.014 4.003 41.836", "Al 2.005 1.999 43.259", "Al 2.005 6.006 43.259", "Al 6.012 2.000 43.259", "Al 6.012 6.007 43.259", "As 0.001 2.001 44.681", "As 0.001 6.008 44.681", "As 4.009 2.000 44.681", "As 4.009 6.008 44.681", "Al -0.001 -0.003 46.103", "Al -0.001 4.005 46.103", "Al 4.007 -0.003 46.103", "Al 4.007 4.004 46.103", "As 2.002 -0.001 47.525", "As 2.003 4.005 47.525", "As 6.011 -0.002 47.526", "As 6.010 4.006 47.525", "Al 2.002 2.002 48.948", "Al 2.002 6.009 48.947", "Al 6.009 2.002 48.948", "Al 6.010 6.010 48.948", "As -0.002 2.003 50.370", "As -0.001 6.010 50.370", "As 4.006 2.003 50.370", "As 4.006 6.010 50.370", "Al -0.001 -0.001 51.793", "Al -0.001 4.007 51.792", "Al 4.006 -0.001 51.792", "Al 4.006 4.007 51.792", "As 2.002 -0.001 53.215", "As 2.002 4.007 53.215", "As 6.009 -0.001 53.215", "As 6.010 4.006 53.215", "Al 2.002 2.003 54.637", "Al 2.002 6.010 54.637", "Al 6.010 2.003 54.637", "Al 6.010 6.010 54.637", "As -0.002 2.002 56.054", "As -0.001 6.009 56.054", "As 4.006 2.002 56.054", "As 4.006 6.010 56.054"], "doped": ["Ga -0.014 0.000 0.705", "Ga -0.014 4.008 0.705", "Ga 3.993 0.000 0.705", "Ga 3.993 4.008 0.705", "As 1.990 0.011 2.116", "As 1.990 4.019 2.116", "As 5.997 0.011 2.116", "As 5.997 4.019 2.116", "Ga 1.990 2.019 3.525", "Ga 1.990 6.026 3.525", "Ga 5.997 2.019 3.525", "Ga 5.997 6.026 3.525", "As -0.014 2.031 4.936", "As -0.014 6.038 4.936", "As 3.993 2.030 4.936", "As 3.993 6.038 4.937", "Ga -0.014 0.031 6.346", "Ga -0.014 4.037 6.346", "Ga 3.993 0.030 6.347", "Ga 3.993 4.037 6.347", "As 1.989 0.042 7.757", "As 1.989 4.049 7.758", "As 5.997 0.042 7.757", "As 5.997 4.049 7.758", "Ga 1.989 2.049 9.169", "Ga 1.988 6.057 9.167", "Ga 5.997 2.049 9.169", "Ga 5.998 6.057 9.167", "As -0.014 2.060 10.582", "As -0.014 6.068 10.580", "As 3.993 2.060 10.579", "As 3.993 6.069 10.576", "Ga -0.014 0.059 11.993", "Ga -0.014 4.068 11.991", "Ga 3.993 0.059 11.989", "Ga 3.993 4.070 11.986", "As 1.991 0.070 13.403", "As 1.992 4.082 13.399", "As 5.995 0.070 13.403", "As 5.994 4.082 13.399", "Ga 1.994 2.081 14.808", "Ga 1.991 6.085 14.816", "Ga 5.992 2.081 14.808", "Ga 5.995 6.085 14.816", "As -0.014 2.098 16.208", "As -0.014 6.097 16.224", "As 3.993 2.090 16.227", "As 3.993 6.094 16.232", "Ga -0.014 0.103 17.615", "Ga -0.014 4.092 17.632", "Ga 3.993 0.090 17.639", "Ga 3.993 4.093 17.646", "As 1.977 0.112 19.036", "As 1.982 4.100 19.052", "As 6.009 0.112 19.036", "As 6.004 4.100 19.052", "Ga 1.985 2.101 20.473", "Ga 1.963 6.124 20.436", "Ga 6.001 2.101 20.473", "Ga 6.022 6.125 20.436", "As -0.014 2.101 21.902", "As -0.014 6.109 21.890", "As 3.993 2.130 21.880", "As 3.993 6.176 21.790", "Ga -0.014 0.095 23.315", "Ga -0.014 4.106 23.322", "Ga 3.993 0.105 23.272", "Ga 3.993 4.210 23.196", "As 2.010 0.070 24.714", "As 2.053 4.144 24.666", "As 5.975 0.070 24.714", "As 5.933 4.144 24.666", "Ga 2.111 2.097 26.066", "Ga 2.010 6.101 26.170", "Ga 5.874 2.096 26.066", "Ga 5.975 6.101 26.170", "As -0.015 2.902 26.861", "As -0.014 6.259 27.590", "As 3.993 1.972 27.671", "As 3.993 5.983 27.611", "Al -0.014 -0.440 29.577", "Al -0.014 4.194 28.980", "Al 3.993 -0.097 29.087", "Al 3.993 3.995 29.082", "As 2.132 -0.232 30.698", "As 1.987 3.963 30.490", "As 5.854 -0.232 30.697", "As 6.000 3.963 30.490", "Al 1.988 1.913 31.919", "Al 2.070 5.812 32.084", "Al 5.998 1.913 31.919", "Al 5.917 5.812 32.084", "As -0.014 1.901 33.351", "As -0.014 5.880 33.402", "As 3.993 1.915 33.367", "As 3.993 5.831 33.556", "Al -0.014 -0.104 34.790", "Al -0.014 3.878 34.818", "Al 3.993 -0.084 34.819", "Al 3.993 3.826 34.904", "As 1.981 -0.095 36.228", "As 1.967 3.877 36.269", "As 6.005 -0.095 36.228", "As 6.019 3.876 36.269", "Al 1.976 1.884 37.680", "Al 1.986 5.911 37.647", "Al 6.011 1.884 37.680", "Al 6.000 5.911 37.647", "As -0.014 1.897 39.105", "As -0.014 5.920 39.071", "As 3.993 1.902 39.078", "As 3.993 5.919 39.062", "Al -0.014 -0.103 40.508", "Al -0.014 3.920 40.493", "Al 3.993 -0.097 40.493", "Al 3.993 3.917 40.484", "As 1.993 -0.086 41.915", "As 1.992 3.929 41.906", "As 5.993 -0.086 41.915", "As 5.994 3.929 41.906", "Al 1.991 1.927 43.322", "Al 1.992 5.930 43.329", "Al 5.996 1.927 43.322", "Al 5.994 5.930 43.329", "As -0.014 1.939 44.737", "As -0.014 5.944 44.742", "As 3.993 1.939 44.740", "As 3.993 5.943 44.746", "Al -0.014 -0.062 46.154", "Al -0.014 3.944 46.156", "Al 3.993 -0.061 46.156", "Al 3.993 3.943 46.159", "As 1.989 -0.050 47.571", "As 1.989 3.956 47.573", "As 5.997 -0.050 47.571", "As 5.998 3.956 47.573", "Al 1.989 1.956 48.988", "Al 1.989 5.964 48.987", "Al 5.997 1.956 48.988", "Al 5.997 5.964 48.987", "As -0.014 1.969 50.405", "As -0.014 5.977 50.403", "As 3.993 1.969 50.404", "As 3.993 5.977 50.403", "Al -0.014 -0.032 51.819", "Al -0.014 3.976 51.819", "Al 3.993 -0.031 51.819", "Al 3.993 3.976 51.818", "As 1.990 -0.019 53.235", "As 1.990 3.989 53.235", "As 5.997 -0.019 53.235", "As 5.997 3.989 53.235", "Al 1.990 1.988 54.650", "Al 1.990 5.996 54.650", "Al 5.997 1.988 54.650", "Al 5.997 5.996 54.650", "As -0.014 2.001 56.061", "As -0.014 6.008 56.061", "As 3.993 2.001 56.061", "As 3.993 6.008 56.061", "Cl -0.012 1.681 29.265"]}, "notes_on_the_results": {"warnings": ["A form of the main sites' sort that r²SCAN puts up to 0.6 eV lower was set aside, in which an atom beside Cl bonds to one beside its copy in the next cell. Where such forms were tried in a wider cell of bulk-like Si, they didn't survive.", "The lowest site is interstitial or distorted, so its shift may be mostly its own dipole's, which a like site that points the other way would reverse."]}, "run_times": ["r²SCAN relaxation in our DFT code, 37 runs (160 to 161 atoms): 205 to 1,230 s each on 16 vCPUs (AMD EPYC, Intel Xeon).", "search of the dopant's sites with the learned potential PET-MAD (160 atoms): 308 s on 16 vCPUs (AMD EPYC).", "r²SCAN relaxation in our DFT code, 11 runs (161 atoms): 374 to 1,845 s each on 32 vCPUs (AMD EPYC).", "r²SCAN single point in our DFT code, 9 runs (160 to 161 atoms): 144 to 349 s each on 32 vCPUs (AMD EPYC).", "r²SCAN single point in our DFT code, 5 runs (161 atoms): 434 to 664 s each on 60 vCPUs (Intel Xeon).", "HSE06 single point in our DFT code, 9 runs (160 to 161 atoms): 150 to 311 s each on 60 vCPUs (AMD EPYC, Intel Xeon).", "r²SCAN single point in our DFT code, 10 runs (160 to 161 atoms): 88 to 295 s each on 16 vCPUs (AMD EPYC).", "HSE06 single point in our DFT code (160 atoms): 149 s on 32 vCPUs (AMD EPYC).", "r²SCAN band edges of a bulk crystal in our DFT code, 4 runs (2 atoms): 2 to 7 s each on 16 vCPUs (AMD EPYC).", "HSE06 band edges of a bulk crystal in our DFT code, 2 runs (2 atoms): 8 to 9 s each on 16 vCPUs (AMD EPYC)."]}